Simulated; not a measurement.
{"formula": "MnNi6Ir", "space_group": "P4/mmm", "property": "magnetic ground state among collinear orders", "method": {"name": "r²SCAN", "program": "dft", "known_error": "On metals of V to Ni other than oxides and halides in our tests, it told rightly whether a magnet has a net moment or is an antiferromagnet in 82 of 96, made strong magnets' net moments 14% too large on average, and gave moments to 13 of 22 that have no magnetic order. Its competing phases and elements may have used any of our builds. Put on one zero, their energies agreed within 0.13 meV per atom in nine of ten, but about one magnetic run in fifty ended in another state."}, "notes": ["The moments are spins alone, and a site's is that within a sphere whose radius is about 0.4 of its atom's shortest bond.", "A label such as Ni1 counts that element's sites, in the structure's order.", "The values with spin–orbit coupling rest on a further run, with no atom moved and the spins started along c. All the others leave it out.", "Moments that are too large can reverse the polarisation's sign, as they do in iron.", "In our tests r²SCAN made most magnetic metals' net moments too large, a few by over half. A weak moment can be several times too large, and even a large one may not be real.", "The magnetic orders were compared without spin–orbit coupling, which is strong on Ir, and can change which is lowest."], "caution": "Some of these results are doubtful; see the notes after them.", "structure": {"cell": {"a": 5.046, "c": 3.615}, "sites": [["Mn", "1a", 0, 0, 0], ["Ni", "2f", 0, 0.5, 0], ["Ni", "4k", 0.2512, 0.2512, 0.5], ["Ir", "1c", 0.5, 0.5, 0]], "relaxed_in": "r²SCAN", "starting_structure": "a calculated one from the Alexandria database"}, "values": {"magnetic_order": "ferromagnetic", "kind_of_order_is_decided_in_this_method": true, "net_moment_μB_per_formula_unit": 9.84, "magnetisation_T": 1.25, "site_moments_μB": {"Mn": 3.71, "Ni1": 0.91, "Ni2": 0.89, "Ir": 1.04}, "spin_polarisation_at_fermi_level_percent": -65, "with_spin_orbit": {"sizes_of_spin_moments_μB": {"Mn": 3.7, "Ni": 0.88, "Ir": 0.99}, "net_spin_moment_μB_per_formula_unit": 9.69}, "without_it_on_the_same_k_points": {"sizes_of_spin_moments_μB": {"Mn": 3.7, "Ni": 0.9, "Ir": 1.03}, "net_spin_moment_μB_per_formula_unit": 9.83}, "list_of_orders": [{"order": "parallel spins", "energy_meV_per_magnetic_atom": 0}, {"order": "spins opposed in half of the Mn–Mn pairs at 3.62 Å and none at 5.05 Å", "energy_meV_per_magnetic_atom": 48}, {"order": "spins opposed in all of the Mn–Mn pairs at 3.62 Å and all at 5.05 Å", "energy_meV_per_magnetic_atom": 54}, {"order": "spins opposed in none of the Mn–Mn pairs at 3.62 Å and half at 5.05 Å", "energy_meV_per_magnetic_atom": 80}]}, "ground_state": {"method": "r²SCAN", "program": "dft", "energy_above_hull_meV_per_atom": 31}, "notes_on_the_results": {"notes": ["By their coarse meshes of k-points, the list's energies can be several meV off.", "The polarisation is averaged over about 0.1 eV, and is negative since it favours the minority spin.", "This is the lowest state found from nine collinear starts. The list's distances and energies, per Mn or Ni atom, are from rougher runs with fewer k-points, on the structure relaxed from parallel spins. With the two compared states relaxed and with the full k-points, the best other state of short period (spins opposed in all of the pairs at 3.62 Å and all at 5.05 Å) lies 54 meV per Mn or Ni atom higher. An order that turns over less often, as with two layers up and two down, or unevenly, as with one spin in four, lies closer to parallel spins, at +48 meV per Mn or Ni atom in the rougher runs, but isn't counted as the best other state. The list leaves out further states, from +85 up."]}}